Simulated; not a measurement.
{"formula": "Ca2Ir2ZnAl3", "space_group": "Cm", "property": "Bader charges", "method": {"name": "r²SCAN, with Bader's analysis of the density", "program": "our DFT code", "known_error": "In our tests on over 100 crystals, our DFT code's and VASP's mean charges of an element differed by 0.01 e in the median, and by about 0.3 e at most, in perchlorates, where our DFT code's match a calculation with all the electrons."}, "notes": ["Sites are numbered by element in the order of the structure's list, and are given only where an element's atoms differ by 0.05 e or more.", "A Bader charge is not an oxidation state: in a salt it's usually smaller, and in an alloy it also counts how the atoms share the space.", "Our own script averages the atoms' charges, and gives any maximum of the density on a bond between two like atoms of a non-metal or metalloid to those atoms.", "Electrons between the atoms, as in an electride, count as an atom's unless the density has a maximum there.", "The values leave out spin–orbit coupling."], "values": {"mean_charges_e": {"Ca": 1.39, "Ir": -3.48, "Zn": -0.09, "Al": 1.42}, "charges_of_unlike_sites_e": {"Ir1": -3.67, "Ir2": -3.29}, "mean_basin_volumes_Å3": {"Ca": 14.4, "Ir": 36.9, "Zn": 19.2, "Al": 12.5}}, "structure": {"cell": {"a": 10.654, "b": 4.138, "c": 7.226, "beta": 90.29}, "sites": [["Ca", "2a", 0, 0, 0], ["Ca", "2a", 0.111, 0, 0.4975], ["Ir", "2a", 0.2718, 0, -0.0005], ["Ir", "2a", 0.8341, 0, 0.5094], ["Zn", "2a", 0.3905, 0, 0.3099], ["Al", "2a", 0.3825, 0, 0.69], ["Al", "2a", 0.724, 0, 0.8124], ["Al", "2a", 0.7344, 0, 0.1932]], "relaxed_in": "r²SCAN", "starting_structure": "a calculated one from the Open Quantum Materials Database"}, "ground_state": {"method": "r²SCAN", "program": "our DFT code", "energy_above_hull_meV_per_atom": 57, "magnetic_order": "none"}, "run_times": {"this_property": ["Our DFT code, r²SCAN single point with Bader charges (8 atoms, 540 k-points): 18 s on 16 vCPUs (AMD EPYC)."]}}